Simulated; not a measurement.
{"formula": "BaLaMn2O5", "space_group": "P4/mmm", "property": "relaxed structure and formation energy", "method": {"name": "r²SCAN+U (U = 1.7 eV on Mn)", "program": "dft", "known_error": "On oxides and halides with a U in our tests, it missed measured formation enthalpies by 0.03 eV per atom and volumes by 1% on average. Its competing phases and elements may have used any of our builds. Put on one zero, their energies agreed within 0.13 meV per atom in nine of ten, but about one magnetic run in fifty ended in another state."}, "notes": ["A learned potential took the relaxation's first steps, and DFT finished it. No distortion of lower symmetry was looked for, except any that an order of spins or orbitals brings, so the crystal may be unstable against one.", "The hull is built from a list of measured and predicted phases of these elements, in the same method. Most of those were relaxed by a learned potential and then loosely by DFT, which in a few left the potential's cell as it was.", "The energies of the metals with a U, and of O₂, F₂ and Cl₂, each have a shift that is fitted to measured formation enthalpies.", "The states at the Fermi level are averaged over about 0.1 eV.", "A label such as O1 counts that element's sites, in the structure's order.", "The formation energy is relative to bcc Ba, double hcp La, Mn's fitted energy and O₂'s fitted energy.", "Our list of phases has no other structure of this formula, so none was compared.", "r²SCAN+U can choose the wrong magnetic order, or give one to a crystal that really has none."], "caution": "Some of these results are doubtful; see the notes after them.", "structure": {"cell": {"a": 4.002, "c": 7.776}, "sites": [["Ba", "1a", 0, 0, 0], ["La", "1b", 0, 0, 0.5], ["Mn", "2h", 0.5, 0.5, 0.2577], ["O", "1c", 0.5, 0.5, 0], ["O", "4i", 0, 0.5, 0.301]], "relaxed_in": "r²SCAN+U (U = 1.7 eV on Mn)", "before_relaxation": {"source": "a calculated one from the Alexandria database", "space_group": "P4/mmm", "cell": {"a": 4.044, "c": 7.968}, "sites": [["Ba", "1a", 0, 0, 0], ["La", "1b", 0, 0, 0.5], ["Mn", "2h", 0.5, 0.5, 0.2581], ["O", "1c", 0.5, 0.5, 0], ["O", "4i", 0, 0.5, 0.3071]]}}, "values": {"formation_energy_eV_per_atom": -2.816, "energy_above_hull_meV_per_atom": 0, "band_gap_eV": 0.0, "states_at_fermi_level_per_eV_per_atom": 0.08, "unenhanced_sommerfeld_coefficient_mJ_per_K2_per_mol_of_atoms": 0.19, "density_g_per_cm3": 6.22, "volume_Å3_per_atom": 13.84, "magnetic_order": "antiferromagnetic", "kind_of_order_is_decided_in_this_method": false, "net_moment_μB_per_formula_unit": 0.0, "dimensions_of_bonding": 3, "is_polar": false, "nearest_neighbours_Å": {"Mn–O": 2.0, "La–O": 2.53, "Ba–O": 2.83}, "neighbours": {"Ba": "12 O (4 at 2.83 and 8 at 3.08 Å) [BaO₁₂ cuboctahedron]", "La": "8 O at 2.53 Å [LaO₈ cube]", "Mn": "5 O (1 at 2.00 and 4 at 2.03 Å) [MnO₅ square pyramid]", "O1": "2 Mn at 2.00 Å (180° apart) and 4 Ba at 2.83 Å", "O2": "2 Mn at 2.03 Å (161° apart), 2 La at 2.53 Å and 2 Ba at 3.08 Å"}, "shortest_distances_of_other_pairs_Å": {"La–Mn": 3.4, "Ba–Mn": 3.47, "Mn–Mn": 3.77, "Ba–La": 3.89}, "lowest_mixture_of_other_formulas": [{"formula": "Ba2La2Mn4O11", "space_group": "Cmmm", "share_of_atoms": 0.528, "formation_energy_eV_per_atom": -2.822, "structure_is_from": "the Materials Project"}, {"formula": "BaMn2O3", "space_group": "Immm", "share_of_atoms": 0.333, "formation_energy_eV_per_atom": -2.311, "structure_is_from": "the Materials Project"}, {"formula": "La2O3", "space_group": "P-3m1", "share_of_atoms": 0.139, "formation_energy_eV_per_atom": -3.771, "structure_is_from": "the Materials Project"}], "energy_above_that_mixture_meV_per_atom": -33}, "notes_on_the_results": {"notes": ["Through its 12 O, Ba shares faces with 4 Ba, 2 La and 8 Mn, and corners with 4 Ba and 8 La. Through its 8 O, La shares faces with 2 Ba, edges with 4 La and 8 Mn, and corners with 8 Ba. Through its 5 O, Mn shares faces with 4 Ba, edges with 4 La, and corners with 5 Mn (Mn–O–Mn 161 to 180°).", "The relaxed crystal is itself among the listed phases, one built by analogy with a form of BaPrMn₂O₅.", "Occupations of the d shells' natural orbitals, out of 1 for each spin, with U = 1.7 eV on Mn: Mn, majority 1.00, 0.99 × 2, 0.94, 0.76 and minority 0.16, 0.13, 0.07 × 2, 0.06.", "The electrons with a U may settle in several states, and this is the lowest that a search found in this cell.", "The crystal comes out as a metal with its U, which suits insulators: a U favours moments, and an order of charges or orbitals that would open a gap can be missed."]}, "run_times": {"relaxation_and_ground_state": ["The learned potential PET-OMat, first guess at the structure, which DFT may not use (9 atoms): 10 s on 4 vCPUs (AMD EPYC).", "r²SCAN+U single point, 17 runs (spin-polarised): from 8 s (9 atoms, 75 k-points, light settings) to 45 s (9 atoms, 720 k-points) on 4 vCPUs, summing to 5.6 min.", "r²SCAN+U single point, 2 runs (18 atoms, 128 k-points, spin-polarised, light settings): 8 to 9 s each on 16 vCPUs (AMD EPYC).", "r²SCAN+U search for the lowest filling of the orbitals, 2 runs (9 atoms, 18 k-points, spin-polarised, light settings): 7 to 16 s each on 4 vCPUs (AMD EPYC).", "r²SCAN+U relaxation, 3 runs (9 atoms, spin-polarised): from 11 s to 18 s (both of those: 294 k-points, 5 steps) on 16 vCPUs (AMD EPYC), summing to 44 s.", "r²SCAN+U single point with band energies (9 atoms, 720 k-points, bands at 160 k-points, spin-polarised): 20 s on 16 vCPUs (AMD EPYC).", "Together these used 46 vCPU-minutes."]}}